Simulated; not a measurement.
{"formula": "ScPdCuGa", "space_group": "F-43m", "property": "relaxed structure and formation energy", "method": {"name": "r²SCAN", "program": "dft", "known_error": "On alloys and other crystals with few anions or none in our tests, it missed measured formation enthalpies by 0.05 eV per atom and volumes by 1.5% on average. Its competing phases and elements may have used any of our builds. Put on one zero, their energies agreed within 0.13 meV per atom in nine of ten, but about one magnetic run in fifty ended in another state."}, "notes": ["A learned potential took the relaxation's first steps, and DFT finished it. No distortion of lower symmetry was looked for, except any that an order of spins or orbitals brings, so the crystal may be unstable against one.", "The hull is built from a list of measured and predicted phases of these elements, in the same method. Most of those were relaxed by a learned potential and then loosely by DFT, which in a few left the potential's cell as it was.", "In our tests the cohesive energies of 22 transition metals missed by 0.4 eV per atom on average, and a compound carries its elements' errors in proportion.", "The states at the Fermi level are averaged over about 0.1 eV.", "The formation energy is relative to hcp Sc (ferromagnetic in r²SCAN, unlike the real metal; the moments lower that metal by about 40 meV per Sc atom), fcc Pd (ferromagnetic in r²SCAN, unlike the real metal; the moments lower that metal by about 10 meV per Pd atom), fcc Cu and α-Ga.", "Our list of phases has no other structure of this formula, so none was compared."], "values": {"formation_energy_eV_per_atom": -0.616, "energy_above_hull_meV_per_atom": 53, "cohesive_energy_eV_per_atom": 4.33, "band_gap_eV": 0.0, "states_at_fermi_level_per_eV_per_atom": 0.48, "unenhanced_sommerfeld_coefficient_mJ_per_K2_per_mol_of_atoms": 1.14, "density_g_per_cm3": 7.73, "volume_Å3_per_atom": 15.29, "magnetic_order": "none", "dimensions_of_bonding": 3, "is_polar": false, "nearest_neighbours_Å": {"Pd–Ga": 2.71, "Sc–Cu": 2.71, "Sc–Pd": 2.71}, "neighbours": {"Sc": "4 Pd at 2.71 Å, 4 Cu at 2.71 Å and 6 Ga at 3.13 Å", "Pd": "4 Sc at 2.71 Å, 4 Ga at 2.71 Å and 6 Cu at 3.13 Å", "Cu": "4 Sc at 2.71 Å, 4 Ga at 2.71 Å and 6 Pd at 3.13 Å", "Ga": "4 Pd at 2.71 Å, 4 Cu at 2.71 Å and 6 Sc at 3.13 Å"}, "lowest_mixture_of_other_formulas": [{"formula": "ScPdGa", "space_group": "Pnma", "share_of_atoms": 0.75, "formation_energy_eV_per_atom": -0.892, "structure_is_from": "the Materials Project"}, {"formula": "Cu", "share_of_atoms": 0.25}], "energy_above_that_mixture_meV_per_atom": 53}, "structure": {"cell": {"a": 6.254}, "sites": [["Sc", "4a", 0, 0, 0], ["Pd", "4c", 0.25, 0.25, 0.25], ["Cu", "4d", 0.75, 0.75, 0.75], ["Ga", "4b", 0.5, 0.5, 0.5]], "relaxed_in": "r²SCAN", "before_relaxation": {"source": "a calculated one from the Open Quantum Materials Database", "space_group": "F-43m", "cell": {"a": 6.307}, "sites": [["Sc", "4a", 0, 0, 0], ["Pd", "4c", 0.25, 0.25, 0.25], ["Cu", "4d", 0.75, 0.75, 0.75], ["Ga", "4b", 0.5, 0.5, 0.5]]}}, "notes_on_the_results": {"notes": ["No lower state came from starting with parallel or opposed spins."]}, "run_times": {"relaxation_and_ground_state": ["The learned potential PET-MAD, first guess at the structure, which DFT may not use (4 atoms): 10 s on 4 vCPUs (AMD EPYC).", "r²SCAN single point, 7 runs: from 5 s (4 atoms, 5×5×5 k-mesh, spin-polarised) to 13 s (8 atoms, 256 k-points, spin-polarised, light settings) on 4 vCPUs (AMD EPYC), summing to 55 s.", "r²SCAN relaxation, 2 runs (4 atoms): 9 s (9×9×9 k-mesh, 5 steps) and 17 s (15×15×15 k-mesh, 4 steps) on 4 vCPUs (AMD EPYC).", "r²SCAN single point with band energies (4 atoms, 9×9×9 k-mesh, bands at 132 k-points): 9 s on 4 vCPUs (AMD EPYC).", "Together these used 6.7 vCPU-minutes."]}}